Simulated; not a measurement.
{"formula": "Ac2H2TeS", "space_group": "P-3m1", "property": "orbital make-up of the electronic states", "method": {"name": "r²SCAN, with Löwdin's projections of the states", "program": "our DFT code", "known_error": "In our tests on 61 crystals, our DFT code and VASP agreed within 0.05 eV on a centre and 1 point on a share nine times in ten, but another choice of orbitals often changes a share by 10 to 60% of itself, and typically moves a centre by 0.1 eV, or by 0.3 for an early metal's d and 0.7 for a metal's p."}, "notes": ["Our DFT code projects the states on free atoms' orbitals, made orthogonal by Löwdin's method, and our own script averages over energy, so counts and shares are approximate.", "A shell's centre is the mean energy of the middle 80% of its filled states, over all its element's atoms, and its marks are the means around their 10% and 90% points. Its count includes its share of the bonds, so a formally empty shell has one too.", "Energies are from the valence-band top, and states are counted down to −12 eV, or −17 for Ac 6d, Te 5s, Te 5p and S 3p. A shell may have gaps between its marks, so its centre is a mean and needn't be a level. Weight in a distant band can pull a mark far out, and the centre too.", "The shares of the highest filled and the lowest empty state are means over any states that are degenerate with them. Those within 0.3 eV can differ, since a flatter band nearby can outweigh that state.", "The rest of the states lies in shells that aren't named, such as most elements' outer s, or in no orbital, as between the atoms. Most metals' empty p shells aren't projected on, so their neighbours' counts and shares take in part of that weight.", "The d shell of Ac is wide enough to take in part of the neighbours' states, so its weight in the filled states can be too high.", "The f shell of Ac is empty in the free atom, so its count is mixed in from other states, and its weight in the filled states depends much on the projection.", "r²SCAN puts the empty f levels of Ac too low, so their share of the lowest empty states can be too high.", "These states are calculated without spin–orbit coupling, which would split Te 5p.", "The remaining notes are on the crystal's structure and ground state.", "The gap in r²SCAN is typically 20 to 30% too narrow, by our tests.", "With spin–orbit coupling a gap in r²SCAN is usually too narrow, so it needn't be nearer the real one than the gap without."], "structure": {"cell": {"a": 4.331, "c": 8.443}, "sites": [["Ac", "2d", "1/3", "2/3", 0.2737], ["H", "2d", "1/3", "2/3", 0.726], ["Te", "1a", 0, 0, 0], ["S", "1b", 0, 0, 0.5]], "relaxed_in": "r²SCAN", "starting_structure": "a calculated one from the Alexandria database"}, "values": {"filled_shells": {"Ac 6d": {"electrons_per_atom": 1.9, "centre_eV": null, "lower_mark_eV": null, "upper_mark_eV": -0.6}, "Ac 5f": {"electrons_per_atom": 0.4, "centre_eV": -1.77, "lower_mark_eV": -8.1, "upper_mark_eV": -0.4}, "H 1s": {"electrons_per_atom": 1.1, "centre_eV": -1.79, "lower_mark_eV": -3.3, "upper_mark_eV": -0.6}, "Te 5s": {"electrons_per_atom": 1.6, "centre_eV": -9.42, "lower_mark_eV": -10.2, "upper_mark_eV": -9.3}, "Te 5p": {"electrons_per_atom": 4.4, "centre_eV": -1.01, "lower_mark_eV": -2.6, "upper_mark_eV": -0.2}, "S 3p": {"electrons_per_atom": 4.6, "centre_eV": -2.0, "lower_mark_eV": -3.2, "upper_mark_eV": -0.9}}, "shares_within_0.3_eV_of_the_valence_band_top_percent": {"Te 5p": 71, "Ac 6d": 18, "Ac 5f": 6, "S 3p": 2, "H 1s": 2, "the rest": 1}, "shares_within_0.3_eV_of_the_conduction_band_bottom_percent": {"Ac 6d": 65, "Ac 5f": 18, "Te 5p": 3, "H 1s": 2, "Te 5s": 2, "S 3p": 1, "the rest": 10}, "shares_of_the_highest_filled_state_percent": {"Te 5p": 75, "Ac 6d": 18, "Ac 5f": 6}, "shares_of_the_lowest_empty_state_percent": {"Ac 6d": 69, "Ac 5f": 18, "Te 5s": 2, "H 1s": 2, "the rest": 9}}, "ground_state": {"method": "r²SCAN", "program": "our DFT code", "energy_above_hull_meV_per_atom": 7, "magnetic_order": "none"}, "notes_on_the_results": {"notes": ["Part of Ac 6d lies far down, among the s bands, which pull its lower mark down to −9.7 eV, and can pull its centre too, which comes out at −2.45 eV, so neither is given as a value."]}, "run_times": {"this_property": ["Our DFT code, r²SCAN single point with density of states (6 atoms, 147 k-points, 1,575-point k-mesh for the density of states): 52 s on 4 vCPUs (Intel Xeon)."]}}